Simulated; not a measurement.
{"formula": "Ba8As5Cl", "space_group": "I-4", "property": "Bader charges", "method": {"name": "r²SCAN+rVV10, with Bader's analysis of the density", "program": "our DFT code", "known_error": "In our tests on over 100 crystals, our DFT code's and VASP's mean charges of an element differed by 0.01 e in the median, and by about 0.3 e at most, in perchlorates, where our DFT code's match a calculation with all the electrons."}, "notes": ["A Bader charge is not an oxidation state: in a salt it's usually smaller, and in an alloy it also counts how the atoms share the space.", "Our own script averages the atoms' charges, and gives any maximum of the density on a bond between two like atoms of a non-metal or metalloid to those atoms.", "The remaining notes are on the crystal's structure and ground state.", "The gap in r²SCAN+rVV10 is typically 20 to 30% too narrow, by our tests."], "structure": {"cell": {"a": 9.909, "c": 9.901}, "sites": [["Ba", "8g", 0.0686, 0.3135, 0.9348], ["Ba", "8g", 0.0745, 0.1738, 0.3064], ["As", "2a", 0, 0, 0], ["As", "8g", 0.1292, 0.2465, 0.6229], ["Cl", "2c", 0, 0.5, 0.25]], "relaxed_in": "r²SCAN+rVV10", "starting_structure": "a calculated one, made by putting other elements into a structure from the Materials Project or the Crystallography Open Database and relaxing it with the learned potential PET-OMat"}, "values": {"mean_charges_e": {"Ba": 1.27, "As": -1.86, "Cl": -0.89}, "mean_basin_volumes_Å3": {"Ba": 29.4, "As": 43.3, "Cl": 34.5}}, "ground_state": {"method": "r²SCAN+rVV10", "program": "our DFT code", "energy_above_hull_meV_per_atom": 0, "magnetic_order": "none"}, "run_times": {"this_property": ["Our DFT code, r²SCAN+rVV10 single point with Bader charges (14 atoms, 96 k-points): 19 s on 16 vCPUs (Intel Xeon)."]}}